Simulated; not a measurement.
{"formula": "K3NaU2Se6", "space_group": "C2/m", "property": "electric field gradients and quadrupole couplings", "method": {"name": "r²SCAN+rVV10", "program": "dft", "known_error": "In our tests on 74 crystals, none a known magnet or with a U, 83 quadrupole couplings lay typically 10% from the measured ones, but small ones can be far off, and in four salts with nearly degenerate d orbitals Fe's Mössbauer splittings were mostly 1.6 to 3 times too large."}, "notes": ["The gradients are for atoms at rest. Vzz is the tensor's principal value of largest size. A coupling is the size of eQVzz/h, for the isotope's tabulated quadrupole moment Q (Stone, IAEA, INDC(NDS)-0833, 2021). A site's number counts its element's sites in the structure's order.", "Spin–orbit coupling is left out, which can move the gradients at and beside U. In our tests it moved some heavy elements' by next to nothing, and Bi's in Bi₂Se₃ by over half.", "The gradients are those of the magnetic state, whose order, uneven filling of the orbitals or slight distortion can give a site a gradient or an asymmetry that the structure's symmetry forbids. Where it makes a site's atoms differ, the largest is given. An NQR line leaves out the hyperfine field of that order, which would split it.", "The remaining notes are on the crystal's structure and ground state.", "A partly filled 5f shell has several states in r²SCAN, and a calculation can end in one that is up to 0.1 eV per atom above the lowest, with another gap and another ranking of the magnetic orders.", "The ground state's moments on uranium are the spins alone, without the orbital moments that spin–orbit coupling brings. The real moments on uranium, and their order, may be quite different, or they may vanish.", "r²SCAN puts the filled 5f levels of uranium too high and the empty ones too low, which can close a gap, and then makes its magnetic order unreliable.", "The ground state's two gaps alone don't show whether spin–orbit coupling has inverted the bands.", "r²SCAN+rVV10 can give a metal moments that are too large, or that the real one lacks, and can choose the wrong order."], "caution": "The crystal's structure or ground state is in some doubt; see the notes after the results.", "values": {"sites": {"K1": {"Vzz_1e21_V_per_m2": -2.01, "asymmetry": 0.09, "isotope": "39K", "quadrupole_coupling_size_MHz": 2.92, "highest_NQR_line_MHz": 1.46}, "K2": {"Vzz_1e21_V_per_m2": -1.57, "asymmetry": 0.23, "isotope": "39K", "quadrupole_coupling_size_MHz": 2.29, "highest_NQR_line_MHz": 1.16}, "Na": {"Vzz_1e21_V_per_m2": 0.28, "asymmetry": 0.24, "Vzz_axis": "at 64° to its shortest bond (to Se)", "isotope": "23Na", "quadrupole_coupling_size_MHz": 0.695, "highest_NQR_line_MHz": 0.351}, "U": {"Vzz_1e21_V_per_m2": null}, "Se1": {"Vzz_1e21_V_per_m2": 1.27, "asymmetry": 0.38}, "Se2": {"Vzz_1e21_V_per_m2": 0.94, "asymmetry": 0.48}}}, "structure": {"cell": {"a": 7.356, "b": 12.734, "c": 7.904, "beta": 108}, "sites": [["K", "2a", 0, 0, 0], ["K", "4g", 0, 0.3421, 0], ["Na", "2d", 0, 0.5, 0.5], ["U", "4h", 0, 0.1675, 0.5], ["Se", "4i", 0.215, 0, 0.7063], ["Se", "8j", 0.2481, 0.3223, 0.7102]], "relaxed_in": "r²SCAN+rVV10", "starting_structure": "a calculated one from the Alexandria database"}, "ground_state": {"method": "r²SCAN+rVV10", "program": "dft", "energy_above_hull_meV_per_atom": 0, "magnetic_order": "ferromagnetic"}, "notes_on_the_results": {"notes": ["In 10²¹ V/m², Vzz comes out as −0.78 (asymmetry 0.57) at U. That isn't given as a value, since the f shell may be partly filled, and this calculation can't be relied on for which of its orbitals are filled.", "At K1, K2, Se1 and Se2, a coarser mesh of k-points may change the gradient by up to a quarter, or by 0.04 × 10²¹ V/m² where it is small.", "The remaining notes are on the crystal's structure and ground state.", "The gap depends on the magnetic order: on the k-points of the final runs in r²SCAN+rVV10, an order with opposed spins at +19.5 meV per U has a gap of about 0.4 eV, where the given order has none.", "The ground state's bands, in r²SCAN+rVV10, touch or overlap only slightly, and that functional can close a real gap."]}, "run_times": {"this_property": ["r²SCAN+rVV10 single point with electric field gradients, 2 runs (12 atoms, spin-polarised): 51 s (256 k-points) and 3.7 min (525 k-points) on 16 vCPUs."]}}